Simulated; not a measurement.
{"material": "amorphous Si₀.₉B₀.₁O₁.₉₅ on InAs", "family": "amorphous insulators on silicon, germanium and other cubic channels", "design": {"channel": "InAs", "host": "Si", "guest": "B", "share": 0.1, "nitrogen": 0}, "what": "one cell of amorphous Si₀.₉B₀.₁O₁.₉₅", "formula": "B4O78Si36", "method": "Quenched from the melt with the learned potential PET-MAD, which also gave the vibrations, and relaxed with its cell in r²SCAN (our DFT code). The gap with vibrations is from one snapshot, so its difference from the gap at rest is noisy. A gap is at Γ. It passes over one filled level for every 20 anions, and up to as many empty ones that are spread over fewer than ten atoms. The optical permittivity is from r²SCAN in VASP.", "check_against_measurements": {"summary": "This method failed its check, against internal photoemission from one group on 12 channels and photoemission from seven groups on silicon. Between channels, a change in the insulator's conduction edge over the channel's valence edge was 0.68 eV off (root mean square), where 0.5 was allowed and predicting no change gives 0.70. A change of insulator was 0.69 eV off for electrons, against 0.64, and 0.87 for holes, against 0.92. Without silica, both were about twice as far off as predicting no change. Against internal photoemission, the conduction edges of insulators other than silica lay 0.5 eV too low on silicon, on average, and 0.5 eV too high on germanium. Barriers for holes were 0.7 eV too high on average, and Al₂O₃'s and HfO₂'s on silicon 0.9 to 2.3 eV too high. Nine of the alloy channels weren't compared, SiGe among them. The channel's gap, which the barrier for electrons subtracts, is unchecked, as are the density, the permittivity and the bonds.", "properties": {}}, "caveats": ["By our own rule, a cell is partly crystallised if its cations' strongest Bragg peak is over half a perfect crystal's. Glassy ones have 0.15 to 0.4 of it, and some lie between.", "The hybrid's gaps of these glasses can miss those of real films by about 2 eV either way. Silica's is 9.9 eV against a measured 8.9 (Afanas'ev and Stesmans, 2000)."], "quench_ps": 13.8, "partly_crystallised": false, "density_g_cm3": 2.286, "optical_permittivity_zz": 2.19, "gap_ev": {"r2scan": 5.842, "hse06": 6.987, "dielectric_dependent_pbe0": 9.94, "dielectric_dependent_pbe0_with_vibrations": 9.417}, "cations": {"B": {"anions_around": 3.25, "median_bond_angstrom": 1.379}, "Si": {"anions_around": 4.0, "median_bond_angstrom": 1.621}}, "largest_force_left_ev_angstrom": 0.033, "structure_from_learned_potential": {"lattice_angstrom": [[11.832, 0.0, 0.0], [0.0, 11.832, 0.0], [0.0, 0.0, 11.832]], "sites_fractional": [["O", 0.2968, 0.6936, 0.2319], ["O", 0.0406, 0.805, 0.4473], ["O", 0.4237, 0.0958, 0.327], ["O", 0.3117, 0.9355, 0.1931], ["O", 0.7515, 0.2255, 0.416], ["O", 0.539, 0.2364, 0.4679], ["O", 0.8569, 0.6796, 0.0144], ["Si", 0.3974, 0.2838, 0.8702], ["O", 0.5942, 0.8616, 0.4175], ["O", 0.9938, 0.0057, 0.4268], ["O", 0.7476, 0.4447, 0.4368], ["O", 0.6448, 0.0422, 0.4881], ["O", 0.4552, 0.3502, 0.7658], ["O", 0.4748, 0.7119, 0.8293], ["Si", 0.132, 0.406, 0.0657], ["O", 0.1115, 0.4046, 0.9292], ["Si", 0.5291, 0.6853, 0.7042], ["Si", 0.8675, 0.745, 0.898], ["O", 0.0143, 0.5302, 0.3413], ["O", 0.9908, 0.8037, 0.8903], ["O", 0.0518, 0.1326, 0.1174], ["Si", 0.1443, 0.4844, 0.5887], ["Si", 0.2646, 0.4016, 0.3718], ["Si", 0.7308, 0.3035, 0.7183], ["Si", 0.4188, 0.1978, 0.4205], ["O", 0.572, 0.4376, 0.1129], ["Si", 0.2845, 0.9431, 0.0565], ["O", 0.2663, 0.2697, 0.8377], ["O", 0.2449, 0.7218, 0.4258], ["Si", 0.9411, 0.0845, 0.0551], ["Si", 0.1588, 0.3535, 0.8095], ["Si", 0.822, 0.6848, 0.1438], ["O", 0.8635, 0.7876, 0.6577], ["O", 0.9856, 0.0129, 0.9481], ["O", 0.7342, 0.5797, 0.1641], ["O", 0.9227, 0.3311, 0.3358], ["B", 0.9895, 0.8945, 0.3915], ["O", 0.1876, 0.455, 0.7189], ["O", 0.5434, 0.5022, 0.9023], ["O", 0.6775, 0.0397, 0.9048], ["Si", 0.9804, 0.301, 0.6434], ["O", 0.0312, 0.4068, 0.5736], ["Si", 0.7959, 0.674, 0.6906], ["O", 0.4805, 0.1708, 0.8841], ["O", 0.7729, 0.4012, 0.0233], ["B", 0.6863, 0.9433, 0.4259], ["O", 0.938, 0.6546, 0.21], ["O", 0.6493, 0.2105, 0.0375], ["O", 0.7208, 0.9525, 0.7036], ["Si", 0.4305, 0.8368, 0.8667], ["Si", 0.0249, 0.4048, 0.2857], ["Si", 0.7655, 0.2707, 0.9914], ["B", 0.9344, 0.61, 0.3151], ["O", 0.2592, 0.9807, 0.4137], ["O", 0.2223, 0.1287, 0.2495], ["O", 0.3166, 0.4918, 0.2841], ["O", 0.6345, 0.6418, 0.4584], ["Si", 0.5384, 0.4578, 0.7718], ["O", 0.3084, 0.9783, 0.641], ["O", 0.1671, 0.8868, 0.0092], ["Si", 0.2279, 0.8944, 0.7131], ["Si", 0.6564, 0.1736, 0.4992], ["O", 0.7329, 0.362, 0.2345], ["O", 0.7623, 0.8359, 0.8882], ["O", 0.4022, 0.5641, 0.0784], ["O", 0.1315, 0.9491, 0.7942], ["Si", 0.0017, 0.0677, 0.5478], ["Si", 0.1414, 0.738, 0.5127], ["O", 0.5404, 0.9077, 0.8261], ["O", 0.4907, 0.7513, 0.5909], ["O", 0.8611, 0.3322, 0.7039], ["O", 0.8462, 0.6372, 0.3841], ["O", 0.7291, 0.9757, 0.3144], ["Si", 0.6108, 0.1547, 0.9179], ["O", 0.2425, 0.4497, 0.4987], ["Si", 0.3018, 0.5703, 0.1733], ["O", 0.134, 0.078, 0.5767], ["Si", 0.2599, 0.0484, 0.5352], ["O", 0.1445, 0.354, 0.3259], ["O", 0.194, 0.5225, 0.1025], ["Si", 0.6766, 0.9247, 0.8283], ["O", 0.3929, 0.8848, 0.9918], ["O", 0.8039, 0.5796, 0.5946], ["O", 0.9584, 0.1975, 0.5579], ["O", 0.065, 0.2741, 0.7487], ["O", 0.4067, 0.3563, 0.986], ["Si", 0.307, 0.0301, 0.2935], ["O", 0.4966, 0.5534, 0.6865], ["O", 0.6621, 0.4193, 0.7288], ["Si", 0.0709, 0.9124, 0.9114], ["O", 0.1718, 0.8093, 0.6247], ["Si", 0.5419, 0.7464, 0.4597], ["O", 0.2625, 0.0803, 0.0376], ["O", 0.7808, 0.8948, 0.4906], ["O", 0.3139, 0.8373, 0.7991], ["O", 0.2049, 0.292, 0.093], ["O", 0.8585, 0.0123, 0.1347], ["O", 0.0199, 0.4017, 0.1468], ["O", 0.1088, 0.6142, 0.5646], ["Si", 0.7883, 0.3411, 0.3576], ["Si", 0.1854, 0.1603, 0.1221], ["Si", 0.8204, 0.9213, 0.2332], ["Si", 0.7045, 0.4505, 0.1358], ["O", 0.8554, 0.6412, 0.8085], ["B", 0.3272, 0.7107, 0.3454], ["O", 0.7111, 0.2481, 0.8525], ["O", 0.9365, 0.8753, 0.2921], ["O", 0.9263, 0.996, 0.636], ["O", 0.6642, 0.7018, 0.7164], ["O", 0.7699, 0.8068, 0.1727], ["O", 0.3596, 0.3065, 0.3674], ["Si", 0.8199, 0.9107, 0.6176], ["Si", 0.4794, 0.4686, 0.0196], ["O", 0.3376, 0.1588, 0.524], ["O", 0.4384, 0.7133, 0.3744], ["Si", 0.7547, 0.5779, 0.4668], ["O", 0.684, 0.2124, 0.6312], ["O", 0.8758, 0.197, 0.0059]]}, "structure_after_r2scan": {"lattice_angstrom": [[11.774, -0.016, 0.284], [-0.016, 12.169, -0.19], [0.284, -0.19, 11.683]], "sites_fractional": [["O", 0.2874, 0.6755, 0.2435], ["O", 0.0423, 0.7934, 0.4389], ["O", 0.4207, 0.0963, 0.3215], ["O", 0.3054, 0.9341, 0.1917], ["O", 0.752, 0.2414, 0.43], ["O", 0.535, 0.2363, 0.4645], ["O", 0.8223, 0.6755, 0.0057], ["Si", 0.4097, 0.3021, 0.858], ["O", 0.5824, 0.8701, 0.4349], ["O", 0.0087, 0.9912, 0.4274], ["O", 0.7437, 0.4599, 0.4426], ["O", 0.6418, 0.0521, 0.4921], ["O", 0.483, 0.3661, 0.7609], ["O", 0.4765, 0.7056, 0.8248], ["Si", 0.1405, 0.3929, 0.0611], ["O", 0.1201, 0.3978, 0.9248], ["Si", 0.5403, 0.6872, 0.6976], ["Si", 0.8476, 0.7537, 0.9011], ["O", 0.0253, 0.5386, 0.3202], ["O", 0.972, 0.8094, 0.9089], ["O", 0.0436, 0.1302, 0.1313], ["Si", 0.1392, 0.4905, 0.5867], ["Si", 0.2659, 0.3978, 0.3688], ["Si", 0.7412, 0.2899, 0.7255], ["Si", 0.415, 0.1928, 0.423], ["O", 0.5704, 0.4365, 0.1155], ["Si", 0.272, 0.9362, 0.057], ["O", 0.2836, 0.2877, 0.8147], ["O", 0.254, 0.7225, 0.4408], ["Si", 0.9363, 0.0791, 0.0675], ["Si", 0.1687, 0.359, 0.797], ["Si", 0.815, 0.6764, 0.1418], ["O", 0.8721, 0.8183, 0.6599], ["O", 0.9865, 0.0179, 0.9524], ["O", 0.7352, 0.5698, 0.1729], ["O", 0.9185, 0.3493, 0.3377], ["B", 0.9947, 0.8835, 0.3903], ["O", 0.1849, 0.4654, 0.7148], ["O", 0.5642, 0.5122, 0.9068], ["O", 0.6448, 0.0357, 0.9227], ["Si", 0.9964, 0.2945, 0.6306], ["O", 0.0284, 0.4106, 0.5731], ["Si", 0.8001, 0.7064, 0.6783], ["O", 0.4804, 0.1873, 0.8775], ["O", 0.7749, 0.3892, 0.0307], ["B", 0.6781, 0.9477, 0.4354], ["O", 0.9418, 0.649, 0.1842], ["O", 0.6354, 0.2146, 0.0454], ["O", 0.7187, 0.9727, 0.7191], ["Si", 0.4209, 0.8257, 0.8586], ["Si", 0.0273, 0.4094, 0.2805], ["Si", 0.7604, 0.2611, 0.0027], ["B", 0.9427, 0.6109, 0.2923], ["O", 0.2601, 0.9792, 0.4135], ["O", 0.2194, 0.1259, 0.2506], ["O", 0.3328, 0.4755, 0.2782], ["O", 0.6394, 0.6553, 0.4429], ["Si", 0.5737, 0.4649, 0.775], ["O", 0.3094, 0.9613, 0.6401], ["O", 0.151, 0.8811, 0.0214], ["Si", 0.2238, 0.8825, 0.7135], ["Si", 0.6511, 0.1804, 0.5038], ["O", 0.7222, 0.3615, 0.2448], ["O", 0.7442, 0.8441, 0.8954], ["O", 0.4111, 0.5716, 0.0806], ["O", 0.1324, 0.9381, 0.8052], ["Si", 0.0116, 0.0681, 0.5417], ["Si", 0.1356, 0.7343, 0.5141], ["O", 0.5271, 0.9021, 0.8172], ["O", 0.4811, 0.7341, 0.5876], ["O", 0.8736, 0.2949, 0.6986], ["O", 0.8519, 0.6367, 0.3643], ["O", 0.724, 0.9688, 0.3205], ["Si", 0.6012, 0.1577, 0.9243], ["O", 0.2406, 0.4582, 0.4929], ["Si", 0.3074, 0.5585, 0.1767], ["O", 0.1363, 0.0617, 0.5905], ["Si", 0.2641, 0.0371, 0.5417], ["O", 0.1444, 0.3588, 0.3213], ["O", 0.2069, 0.5027, 0.104], ["Si", 0.6603, 0.9284, 0.8352], ["O", 0.3766, 0.8738, 0.985], ["O", 0.8102, 0.6134, 0.5799], ["O", 0.9948, 0.1999, 0.5305], ["O", 0.0843, 0.2756, 0.7313], ["O", 0.4094, 0.374, 0.9771], ["Si", 0.3038, 0.0306, 0.292], ["O", 0.5522, 0.5551, 0.6827], ["O", 0.6986, 0.4138, 0.7474], ["Si", 0.0617, 0.9091, 0.922], ["O", 0.1523, 0.809, 0.6275], ["Si", 0.5386, 0.7491, 0.4564], ["O", 0.2522, 0.068, 0.035], ["O", 0.7699, 0.9025, 0.5004], ["O", 0.3087, 0.8151, 0.7872], ["O", 0.2048, 0.2769, 0.0837], ["O", 0.8589, 0.9964, 0.1413], ["O", 0.0233, 0.3928, 0.1413], ["O", 0.0998, 0.6146, 0.5641], ["Si", 0.7831, 0.3527, 0.3656], ["Si", 0.1795, 0.1526, 0.1237], ["Si", 0.8186, 0.9095, 0.2403], ["Si", 0.7018, 0.4447, 0.1434], ["O", 0.8462, 0.6637, 0.7957], ["B", 0.3289, 0.7052, 0.35], ["O", 0.7173, 0.2337, 0.8594], ["O", 0.9337, 0.8664, 0.2964], ["O", 0.9122, 0.0274, 0.6299], ["O", 0.6668, 0.7405, 0.6988], ["O", 0.7675, 0.7952, 0.1849], ["O", 0.3477, 0.2957, 0.3792], ["Si", 0.8151, 0.9328, 0.623], ["Si", 0.4886, 0.4764, 0.0194], ["O", 0.3418, 0.1455, 0.5326], ["O", 0.4426, 0.7154, 0.3642], ["Si", 0.7575, 0.5921, 0.4562], ["O", 0.6699, 0.2167, 0.6397], ["O", 0.863, 0.1842, 0.027]]}, "run_times": ["r²SCAN and HSE06 on the channel's crystal in our DFT code (8 atoms): 52 s on 16 vCPUs (AMD EPYC).", "melt, quench and vibrations of the glass with PET-MAD, 6 runs (118 atoms): 2,269 to 2,342 s each on 4 vCPUs (AMD EPYC).", "r²SCAN relaxation of the glass in our DFT code, 6 runs (118 atoms): 123 to 298 s each on 16 vCPUs (AMD EPYC).", "levels of the glass in our DFT code, once with HSE06 and twice with dielectric-dependent PBE0, 6 runs (118 atoms): 240 to 403 s each on 16 vCPUs (AMD EPYC, Intel Xeon).", "melt and quench of the insulator on the channel with PET-MAD, 10 runs (274 atoms): 779 to 1,994 s each on 16 vCPUs (AMD EPYC, Intel Xeon).", "r²SCAN relaxation of the stack in our DFT code, 10 runs (274 atoms): 338 to 673 s each on 16 vCPUs (AMD EPYC, Intel Xeon)."]}